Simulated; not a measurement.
{"formula": "SrMg2BiSb", "space_group": "P3m1", "property": "piezoelectric response", "method": {"name": "r²SCAN+rVV10, from the Berry phases and stresses of strained cells, the Born charges and the vibrations at Γ, at 0 K, with the response to a field in r²SCAN", "program": "dft", "known_error": "In our tests of r²SCAN on three crystals like wurtzite, d₃₃ was 2 to 20% from the measured one, and a soft crystal's coefficients, or those whose electrons' and atoms' parts largely cancel, can be much further off."}, "notes": ["The coefficients are the independent ones of one domain, in Voigt's notation, with x along a and y in the plane of a and b. e is for a held strain, and d for a free crystal. Both change sign in the inverted crystal.", "The values leave out spin–orbit coupling.", "The remaining notes are on the crystal's structure and ground state.", "Without spin–orbit coupling, the gap in r²SCAN+rVV10 of a compound of Pb, Bi or Po can be far wider than the real one, as it is in PbTe and Bi₂Te₃.", "With spin–orbit coupling a gap in r²SCAN+rVV10 is usually too narrow, so it needn't be nearer the real one than the gap without."], "caution": "Some of these results are doubtful; see the notes after them.", "values": {"largest_longitudinal_e_C_per_m2": 0.01, "largest_longitudinal_d_pC_per_N": 0.2, "largest_shear_d_pC_per_N": 0.3, "size_of_hydrostatic_d_pC_per_N": 0.0, "largest_longitudinal_g_mV_m_per_N": 1.5, "largest_thickness_coupling_k2_percent": 0.0, "largest_shear_thickness_coupling_k2_percent": 0.0, "largest_clamped_film_e31f_C_per_m2": 0.01, "largest_harvesting_figure_GPa": 0.0, "e_C_per_m2": {"e15": 0.0, "e22": 0.0, "e31": -0.01, "e33": 0.01}, "d_pC_per_N": {"d15": 0.1, "d22": 0.0, "d31": -0.1, "d33": 0.2}, "elastic_constants_GPa": {"C11": 79.8, "C12": 24.7, "C13": 21.4, "C33": 70.9, "C44": 30.2, "C14": 5.9}}, "structure": {"cell": {"a": 4.753, "c": 7.875}, "sites": [["Sr", "1a", 0, 0, 0], ["Mg", "1b", "1/3", "2/3", 0.3668], ["Mg", "1c", "2/3", "1/3", 0.6203], ["Bi", "1b", "1/3", "2/3", 0.743], ["Sb", "1c", "2/3", "1/3", 0.2532]], "relaxed_in": "r²SCAN+rVV10", "starting_structure": "a calculated one from the Open Quantum Materials Database"}, "ground_state": {"method": "r²SCAN+rVV10", "program": "dft", "energy_above_hull_meV_per_atom": 2, "magnetic_order": "none"}, "notes_on_the_results": {"notes": ["The longitudinal e is largest in size along c, at +0.01 C/m². Of that, +0.03 comes from the electrons with the atoms held, and −0.02 from the atoms' shifts.", "A plate's most nearly longitudinal thickness vibration has a coupling k² of under 0.1%, however the plate is cut. A shear thickness vibration's k² is under 0.1% in any cut.", "In a film that its substrate holds in the plane, the transverse coefficient e₃₁,f, which is the charge on its faces for a stretch in the plane, is up to 0.01 C/m² in size, with the film's normal along c. The harvesting figure e₃₁,f²/ε is under 0.1 GPa.", "In size, the largest longitudinal d is 0.2 pC/N, along c. The largest voltage coefficient g of a plate with electrodes on its faces, which is d over the free crystal's permittivity, both along its normal, is 1.5 mV m/N, along c. The largest shear coefficient of any cut is 0.3 pC/N in size, with the field along (x, y, z) = (0.00, −0.71, 0.71), and the shear in a plane that contains the field. The hydrostatic coefficient, which is the polarisation that an equal pressure on all sides gives, is 0.0 pC/N in size. For a field along the polar axis, in whichever sense gives the larger result, the least of the three principal strain coefficients is −0.1 pC/N. That is no further from zero than its error of 0.8 pC/N, so its sign isn't settled.", "No total e here reaches 0.1 C/m², and two programs' values can differ by 0.02 C/m², so e and the figures that follow from it are rough."]}, "run_times": {"this_property": ["r²SCAN+rVV10 finite-difference Γ-point phonons with their ground state (5 atoms, 144 k-points): 27 s on 16 vCPUs (AMD EPYC).", "r²SCAN DFPT permittivity and Born charges with their ground state (5 atoms, 144 k-points, 847-point k-mesh for the density and further k-points of its own for the field's response): 1.7 min on 4 vCPUs (AMD EPYC).", "r²SCAN+rVV10 single point with Berry-phase polarisation, 5 runs (5 atoms, 245 k-points): 12 to 22 s each on 4 vCPUs (AMD EPYC), summing to 92 s.", "Together these used 20 vCPU-minutes."]}}